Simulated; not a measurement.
{"formula": "Tl3Tb2HoS6", "space_group": "C2/m", "property": "electric field gradients and quadrupole couplings", "method": {"name": "r²SCAN+rVV10", "program": "our DFT code", "known_error": "In our tests on 74 crystals, 83 quadrupole couplings of various elements lay typically 10% from the measured ones, and within 25% four times in five, though small ones can be far off."}, "notes": ["The gradients are for atoms at rest. Vzz is the tensor's principal value of largest size. A coupling is the size of eQVzz/h, for the isotope's tabulated quadrupole moment Q (Stone, IAEA, INDC(NDS)-0833, 2021). A site's number counts its element's sites in the structure's order.", "Spin–orbit coupling is left out, which can move the gradients at and beside Tl. In our tests it moved some heavy elements' by next to nothing, and Bi's in Bi₂Se₃ by over half.", "We haven't compared a gradient at Tl1 and Tl2 with measurement, so the known error doesn't cover it.", "Any hyperfine field from the 4f moments of Tb and Ho is left out.", "The remaining notes are on the crystal's structure and ground state.", "Tb and Ho are calculated as trivalent, with their 4f electrons held in the core, so those moments and levels are left out. Their PAW files are pslibrary's, regenerated with an added f projector that was set by agreement with VASP.", "The gap in r²SCAN+rVV10 is typically 20 to 30% too narrow, by our tests.", "With spin–orbit coupling a gap in r²SCAN+rVV10 is usually too narrow, so it needn't be nearer the real one than the gap without.", "The ground state's values with spin–orbit coupling are our DFT code's without it, plus the changes that VASP finds in r²SCAN, since our DFT code can't add it with our PAW files that hold 4f electrons in the core."], "caution": "The crystal's structure or ground state is in some doubt; see the notes after the results.", "structure": {"cell": {"a": 6.914, "b": 11.976, "c": 7.806, "beta": 107.18}, "sites": [["Tl", "2a", 0, 0, 0], ["Tl", "4g", 0, 0.3328, 0], ["Tb", "4h", 0, 0.1666, 0.5], ["Ho", "2d", 0, 0.5, 0.5], ["S", "4i", 0.2363, 0, 0.7007], ["S", "8j", 0.2321, 0.3346, 0.7]], "relaxed_in": "r²SCAN+rVV10", "starting_structure": "a calculated one from the Alexandria database"}, "values": {"sites": {"Tl1": {"Vzz_1e21_V_per_m2": -7.62, "asymmetry": 0.09}, "Tl2": {"Vzz_1e21_V_per_m2": -7.58, "asymmetry": 0.03}, "Tb": {"Vzz_1e21_V_per_m2": null}, "Ho": {"Vzz_1e21_V_per_m2": null}, "S1": {"Vzz_1e21_V_per_m2": 1.15, "asymmetry": 0.06, "Vzz_axis": "at 56° to its shortest bond (to Ho)", "isotope": "33S", "quadrupole_coupling_size_MHz": 1.93, "highest_NQR_line_MHz": 0.967}, "S2": {"Vzz_1e21_V_per_m2": 1.11, "asymmetry": 0.05, "Vzz_axis": "at 56° to its shortest bond (to Ho)", "isotope": "33S", "quadrupole_coupling_size_MHz": 1.86, "highest_NQR_line_MHz": 0.932}}}, "ground_state": {"method": "r²SCAN+rVV10", "program": "our DFT code", "energy_above_hull_meV_per_atom": 0, "magnetic_order_without_4f_moments": "none"}, "notes_on_the_results": {"notes": ["In 10²¹ V/m², Vzz comes out as +3.6 (asymmetry 0.06) at Tb and +2.95 (asymmetry 0.09) at Ho. That isn't given as a value, since the 4f electrons are frozen as a round shell, which leaves out their own gradient.", "By Löwdin's projections, S1's p orbital along the axis of Vzz holds 1.56 electrons, and the two across it 1.60 each on average; S2's p orbital along the axis of Vzz holds 1.56 electrons, and the two across it 1.60 each on average. These counts move charge from anions to cations, so they compare only between sites with like neighbours, and to about 0.03 electron. In our tests an imbalance of under 0.2 electron followed the gradient poorly.", "The remaining notes are on the crystal's structure and ground state.", "The ground state's band edges weren't searched for again with spin–orbit coupling, so its gap with that may be too wide."]}, "run_times": {"this_property": ["Our DFT code, r²SCAN+rVV10 single point with electric field gradients (12 atoms, 180 k-points): 14 s on 16 vCPUs (Intel Xeon).", "Our DFT code, r²SCAN+rVV10 single point (12 atoms, 180 k-points): 19 s on 16 vCPUs (Intel Xeon).", "Together these used 8.8 vCPU-minutes."]}}